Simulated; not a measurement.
{"formula": "NaVO(AsO4)", "space_group": "P2_1/c", "property": "altermagnetism and spin splitting", "method": {"name": "r²SCAN+U (U = 1 eV on V)", "program": "dft", "known_error": "Its classing of a given order agreed with a second analysis for all 137 antiferromagnets in our tests, so it is as sure as the calculated order and structure."}, "notes": ["The remaining notes are on the crystal's structure and ground state.", "r²SCAN+U can choose the wrong magnetic order, or give one to a crystal that really has none.", "A U can give moments to a compound with one d electron that really has none, as it does the metal SrVO₃, and VO₂, whose ions really pair."], "values": {"is_altermagnet": false, "largest_spin_moment_within_a_sphere_μB": 0.73, "best_other_order_less_best_altermagnet_meV_per_magnetic_atom": -4.1}, "structure": {"cell": {"a": 6.66, "b": 8.72, "c": 7.157, "beta": 114.79}, "sites": [["Na", "4e", 0.2406, 0.081, 0.2244], ["V", "4e", 0.2568, 0.7385, 0.9756], ["As", "4e", 0.2487, 0.0642, 0.7472], ["O", "4e", 0.0509, 0.176, 0.5746], ["O", "4e", 0.1501, 0.5449, 0.3864], ["O", "4e", 0.2475, 0.6863, 0.7506], ["O", "4e", 0.3692, 0.543, 0.1256], ["O", "4e", 0.4309, 0.1911, 0.9075]], "relaxed_in": "r²SCAN+U (U = 1 eV on V)", "starting_structure": "a calculated one from the Materials Project"}, "ground_state": {"method": "r²SCAN+U", "program": "dft", "energy_above_hull_meV_per_atom": 0, "magnetic_order": "antiferromagnetic"}, "notes_on_the_results": {"notes": ["In the calculated order, spins are parallel out to 3.58 Å, and opposed in all of the V–V pairs at 5.19 Å and in all at 5.49 Å. The real crystal's pattern can be another.", "It isn't an altermagnet, since an inversion takes one spin's atoms to the other's, which makes the two spins' bands the same at every k-point. Of the orders that were searched, the best altermagnet lies 4.1 meV per V higher. That compares the best order of each sort on the structure and k-points of the search's rougher runs, and so leaves out what each gains by relaxing."]}}